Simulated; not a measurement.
{"formula": "Ca3N2", "space_group": "R-3c", "property": "point defect", "of": {"defect": "Si on N's site"}, "method": {"name": "r²SCAN supercell at one k-point, searched from several starting structures in PBEsol, corrected for its size, and set against HSE06's band edges", "program": "VASP 6.6.1, with our DFT code for the band edges and the permittivity, our DFT code for the search for higher spins, and pydefect 0.10.1 for the correction", "known_error": "Twenty-four acceptors' levels were 0.26 eV from measured ones on average, and mostly too deep; formation energies were 0.5 eV off for Schottky and Frenkel pairs, nearly all in halides, and a like calculation of neutral oxygen vacancies was 0.8 eV off."}, "notes": ["Charges from +3 to −1 were calculated, in a supercell of 60 atoms whose images lie 10.9 Å apart. There, at one mean-value k-point, away from Γ, VASP relaxed 18 defect structures with PBEsol, and then, with r²SCAN, the best at each charge that the defect held. A relaxation stops, often at its first step in the second functional, once it is predicted to gain under 4 meV more in the first or 8 meV in the second, and that gain is counted. One that runs out of steps may have up to 50 meV left. The size correction (after Kumagai and Oba) uses a static permittivity of 13 to 20 by axis.", "N₂ is taken as no richer than at 1000 K and 1 bar, and all else is at 0 K.", "The remaining notes are on the crystal's structure and ground state.", "A real form can lie above another if it is made at high pressure or temperature. DFT can also misrank two forms, as r²SCAN puts rutile above anatase, and hcp Co above bcc.", "The gap in r²SCAN is typically 20 to 30% too narrow, by our tests."], "caution": "The crystal's structure or ground state is in some doubt; see the notes after the results.", "structure": {"cell": {"a": 6.162, "c": 16.507}, "sites": [["Ca", "18e", 0.2991, 0, 0.25], ["N", "12c", 0, 0, 0.1461]], "relaxed_in": "r²SCAN", "starting_structure": "a calculated one from the Materials Project"}, "values": {"host_band_gap_eV": 1.72, "stable_charges": null, "transition_levels": [{"charges": "+3/+1", "above_valence_band_eV": null, "below_conduction_band_eV": null}, {"charges": "+1/0", "above_valence_band_eV": null, "below_conduction_band_eV": null}, {"charges": "0/-1", "above_valence_band_eV": null, "below_conduction_band_eV": null}], "formation_energy_with_fermi_level_at_valence_band_top_eV": {"+3": null, "+2": 4.42, "+1": null, "0": 5.48, "-1": 6.67}, "formation_energy_with_fermi_level_in_mid_gap_eV": null, "growth_for_these_energies": {"favours_the_defect": "most", "chemical_potentials_from_elements_at_0_K_eV": {"Si": -3.63, "N": -1.28}, "in_equilibrium_with": ["solid Ca₂N from the Materials Project", "solid Ca₇SiN₆ from the Materials Project"]}, "unpaired_electrons": {"+3": null, "+1": null, "0": 1, "-1": 0}, "capture_of_a_carrier": {"charge_before": -1, "captures": "hole", "zero_phonon_line_eV": 1.19, "relaxation_energy_eV": 0.38, "mean_phonon_energy_meV": 45, "huang_rhys_factor": null, "classical_barrier_to_nonradiative_capture_eV": null, "emission_peak_if_radiative_eV": 0.81, "emission_width_at_300_K_eV": 0.37}}, "ground_state": {"method": "r²SCAN", "program": "our DFT code", "energy_above_hull_meV_per_atom": 17, "magnetic_order": "none"}, "notes_on_the_results": {"notes": ["Aligned by the mean electrostatic potential, HSE06's valence-band top lies 0.50 eV below r²SCAN's, and its conduction-band bottom 0.01 eV above r²SCAN's, whose gap is 1.21 eV with the supercell's settings. Unless it is said below, a deep level stays put while those edges move, so its depth changes by that edge's shift.", "At a charge of −1, it has 6 Ca at 2.70 to 3.07 Å, where N had 6 Ca at 2.40 to 2.52 Å, and lies 0.7 Å off the site. At a charge of 0, with one unpaired electron and 39% of the atoms' spin on one Si, it has 6 Ca at 2.69 to 3.12 Å, where N had 6 Ca at 2.40 to 2.52 Å, and lies 0.7 Å off the site. At a charge of +1, with two unpaired electrons and 34% of the atoms' spin on one Si, it has 6 Ca at 2.74 to 3.14 Å, where N had 6 Ca at 2.40 to 2.52 Å, and lies 0.7 Å off the site. At a charge of +3, with two unpaired electrons and 55% of the atoms' spin on one Si and one N, it has 1 N at 1.75 Å, where N had 6 Ca at 2.40 to 2.52 Å (of which 6 Ca are now 2.73 to 3.06 Å away), and lies 0.9 Å off the site, and 3 Ca atoms have moved 0.7 to 0.9 Å away from the defect's site.", "Where a closed shell's last filled and first empty orbitals lay close in energy and were at least partly localised, our DFT code relaxed it in r²SCAN both without spin and as a triplet. For the charge of +3, where they lay 0.53 eV apart, the triplet was then relaxed in VASP too, and there it lies 0.22 eV lower than the closed shell, and so takes its place. No state with opposed spins and no net moment was sought.", "At a charge of −1 the defect can capture a hole from the valence-band top, which frees 1.19 eV. The atoms then move, by 1.5 amu^½ Å in mass-weighted distance, and give 0.38 eV to phonons, so the emission peaks at 0.81 eV. Of that relaxation, 0.18 eV is the correction for the cell's size, mostly for the ions' polarisation beyond it. The motion and its forces are only those within the cell. By the forces that set off that motion, the phonons' mean energy is 45 meV. That makes the band 0.31 eV wide at half its height in the cold, and 0.37 eV at 300 K. The classical barrier to capture and the Huang–Rhys factor are too sensitive to the small forces that were left on the initial structure to be given. Any error in HSE06's gap passes into these energies. Stiff modes rule the phonons' mean energy, so a Huang–Rhys factor made from it would be a lower bound. In our tests in GaN, this method's emission peaks were 0.15 to 0.9 eV too low.", "This method gives each carrier all of its band edge's move from r²SCAN to HSE06, or none of it, though a carrier may really take a part. Carriers that several atoms near the defect share are given none, which may leave the calculated state too low at a charge of +1 and 0. So the energy at a charge of +1 turns on that, and isn't settled. That leaves the list of stable charges and the levels (+3/+1) and (+1/0) unsettled.", "The size correction reaches 1.5 eV, so the energy at a charge of +3 is less sure. Each charge's spin was chosen at a k-point that splits degenerate levels, and in PBEsol unless another came close there or a triplet was run as above, so a higher one may be the true one. Only the nearest neighbours are listed, so longer bonds may be left out.", "With two or more holes, this defect may have a lower structure than the search found, since the atoms around it can then bond or move in more ways than were tried. So the values that this is likeliest to change aren't given, and the others are for the structures that were found.", "The remaining notes are on the crystal's structure and ground state.", "The crystal lies 17 meV per atom above another structure of this formula, one from the Materials Project in space group Ia-3."]}, "run_times": {"this_property": ["Our DFT code, r²SCAN single point (10 atoms, 4×4×4 k-mesh): 5 s on 4 vCPUs (Intel Xeon 6975P-C).", "Our DFT code, HSE06 single point with band energies (10 atoms, 108 k-points, bands at 1 k-point): 48 s on 16 vCPUs (Intel Xeon).", "Our DFT code, r²SCAN single point with band energies (10 atoms, 100 k-points, bands at 4 k-points): 6 s on 4 vCPUs (Intel Xeon).", "Our DFT code, r²SCAN DFPT Γ-point phonons, permittivity and Born charges with their ground state (10 atoms, 5×5×5 k-mesh, further k-points of its own for the field's response): 27 s on 16 vCPUs (AMD EPYC).", "pydefect, finite-size charge corrections, 30 runs: 1 to 4 s each on 4 vCPUs, summing to 83 s.", "Our DFT code, r²SCAN relaxation of a supercell's atoms, to compare its spins, 2 runs (60 atoms, 1 k-point): 1.8 min (2 steps) and 11 min (spin-polarised, 7 steps) on 4 vCPUs (Intel Xeon).", "Its runs, timed or not, include those on the perfect crystal, and any on an element, but not those behind its hull of competing phases."]}}